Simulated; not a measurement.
{"formula": "SrCrF4", "space_group": "I4/mcm", "property": "magnetic ground state among collinear orders", "method": {"name": "r²SCAN+U (U = 1 eV on Cr)", "program": "dft", "known_error": "On oxides and halides with a U in our tests, it told rightly whether a magnet has a net moment or is an antiferromagnet in 158 of 184, missed measured ordered moments by 0.3 μB on average, and gave an order to 10 of 11 that really have none. Its competing phases and elements may have used one too. Put on one zero, their energies agreed within 0.13 meV per atom in nine of ten, but about one magnetic run in fifty ended in another state."}, "notes": ["The moments are spins alone, and a site's is that within a sphere whose radius is about 0.4 of its atom's shortest bond.", "In our tests on five chlorides and bromides, the gap in r²SCAN with a U was up to 1.5 eV too narrow. We have tested no fluoride, whose gap may be several eV too narrow."], "caution": "Some of these results are doubtful; see the notes after them.", "structure": {"cell": {"a": 5.688, "c": 10.876}, "sites": [["Sr", "4a", 0, 0, 0.25], ["Cr", "4d", 0, 0.5, 0], ["F", "16l", 0.176, 0.676, 0.126]], "relaxed_in": "r²SCAN+U (U = 1 eV on Cr)", "starting_structure": "a measured one from the Crystallography Open Database"}, "values": {"magnetic_order": "ferromagnetic", "kind_of_order_is_decided_in_this_method": false, "net_moment_μB_per_formula_unit": 4.0, "magnetisation_T": 0.53, "site_moments_μB": {"Cr": 3.07}, "list_of_orders": [{"order": "parallel spins", "energy_meV_per_magnetic_atom": 0}, {"order": "spins opposed in none of the Cr–Cr pairs at 4.02 Å, all at 5.44 Å and none at 5.69 Å", "energy_meV_per_magnetic_atom": 0.1}, {"order": "spins opposed in half of the Cr–Cr pairs at 4.02 Å, none at 5.44 Å and half at 5.69 Å", "energy_meV_per_magnetic_atom": 1.0}, {"order": "spins opposed in half of the Cr–Cr pairs at 4.02 Å, half at 5.44 Å and half at 5.69 Å", "energy_meV_per_magnetic_atom": 1.0}, {"order": "spins opposed in all of the Cr–Cr pairs at 4.02 Å, none at 5.44 Å and none at 5.69 Å", "energy_meV_per_magnetic_atom": 2.0}]}, "ground_state": {"method": "r²SCAN+U", "program": "dft", "energy_above_hull_meV_per_atom": 0}, "notes_on_the_results": {"notes": ["By their coarse meshes of k-points, the list's energies can be several meV off.", "Learned potentials relaxed some other structures of this formula and put them higher, and DFT didn't calculate them, so one may still be lower.", "The lowest calculated mixture of competing phases rests on the fitted energy of Cr, with which that metal's compounds are usually off by 0.1 eV for each of its atoms, and seldom by over 0.3. Alloys and other metal-rich compounds of Cr are left out in r²SCAN+U, and one of them might lower the mixture.", "The magnetic order is undecided, since the lowest states are too close to rank with confidence. One of them has opposed spins and no net moment, and the values are for another.", "This is the lowest state found from eight collinear starts. The list's distances and energies, per Cr, are from rougher runs with fewer k-points, on the structure relaxed from parallel spins. With the full k-points, and relaxed only where that promised a gain, the best other state lies 0.1 meV per Cr higher. The gap depends on the order: in r²SCAN+U and on the same k-points, another state, with opposed spins and no net moment, has a gap that is 0.18 eV wider. In the rougher runs, an opposed order at +2.0 meV per Cr has a gap in r²SCAN+U that is 0.26 eV wider than parallel spins'. The list leaves out further states, from +1.0 up.", "The electrons with a U may settle in several states, and this is the lowest that a search found in this cell."]}}